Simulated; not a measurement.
{"formula": "Gd2Si2O7", "space_group": "Pnma", "property": "dielectric response", "method": {"name": "PBEsol perturbation theory, at 0 K, in its magnetic order", "program": "dft", "known_error": "In our tests of PBEsol on magnetic insulators, nearly all with a U, the electronic permittivity was typically 17% above the measured one (17 crystals, whose mean errors ran from 5 to 40%), and the static one typically 15% off, mostly too high, and at worst by about 43% (19, many measured at room temperature)."}, "notes": ["The indices and the reflectance, at normal incidence, hold well below the gap and above the vibrations, and the polarisability is by Clausius and Mossotti's relation. A single permittivity is a mean over directions, and the single index and the reflectance follow from the mean electronic permittivity. The principal indices are listed lowest first, and the birefringence is their spread.", "Tensors have x along a and y in the plane of a and b, and a Born tensor is that of the atom at its site's listed position, with a row for each direction of the field. An element's sites are numbered in the structure's order.", "The listed frequencies are harmonic, at Γ and transverse, with each degenerate set given once. Stability away from Γ wasn't calculated.", "The remaining notes are on the crystal's structure and ground state.", "The gap in r²SCAN is typically 20 to 30% too narrow, by our tests.", "r²SCAN can choose the wrong magnetic order, or give one to a crystal that really has none."], "caution": "The crystal's structure or ground state is in some doubt; see the notes after the results.", "structure": {"cell": {"a": 13.864, "b": 8.291, "c": 5.066}, "sites": [["Gd", "8d", 0.1255, 0.0082, 0.1617], ["Si", "4c", 0.18, 0.25, 0.6233], ["Si", "4c", 0.461, 0.25, 0.1236], ["O", "4c", 0.0796, 0.25, 0.442], ["O", "4c", 0.1546, 0.25, 0.9328], ["O", "4c", 0.4011, 0.25, 0.8503], ["O", "8d", 0.0471, 0.584, 0.7891], ["O", "8d", 0.2317, 0.0883, 0.5162]], "relaxed_in": "r²SCAN", "starting_structure": "a measured one from the Crystallography Open Database"}, "values": {"static_permittivity": 11.1, "electronic_permittivity": 3.53, "ionic_permittivity": 7.59, "refractive_index": 1.88, "principal_refractive_indices": [1.872, 1.874, 1.889], "birefringence": 0.017, "reflectance_below_the_gap": 0.093, "electronic_polarisability_Å3_per_formula_unit": 15.7, "static_permittivity_tensor": [[11.7, 0, 0], [0, 10.6, 0], [0, 0, 11.0]], "electronic_permittivity_tensor": [[3.51, 0, 0], [0, 3.57, 0], [0, 0, 3.5]], "born_charges_e": [{"site": "Gd", "mean": 4.01, "tensor": [[4.09, 0.05, 0.19], [-0.1, 4.09, 0.17], [0.1, -0.05, 3.85]]}, {"site": "Si1", "mean": 3.26, "tensor": [[3.05, 0, -0.16], [0, 3.25, 0], [0.09, 0, 3.48]]}, {"site": "Si2", "mean": 3.22, "tensor": [[3.1, 0, 0.33], [0, 3.26, 0], [0.34, 0, 3.3]]}, {"site": "O1", "mean": -2.11, "tensor": [[-2.79, 0, -0.48], [0, -1.75, 0], [-0.59, 0, -1.78]]}, {"site": "O2", "mean": -2.08, "tensor": [[-1.21, 0, 0.42], [0, -2.45, 0], [0.47, 0, -2.56]]}, {"site": "O3", "mean": -2.08, "tensor": [[-1.47, 0, -0.71], [0, -2.53, 0], [-0.64, 0, -2.24]]}, {"site": "O4", "mean": -2.05, "tensor": [[-1.98, 0.17, -0.37], [0.02, -2.02, 0.71], [-0.21, 0.62, -2.14]]}, {"site": "O5", "mean": -2.07, "tensor": [[-2.44, 0.54, -0.46], [0.56, -1.96, -0.33], [-0.56, -0.26, -1.81]]}], "infrared_active_frequencies_cm-1": [64, 87, 108, 130, 143, 173, 174, 174, 177, 181, 183, 186, 211, 217, 231, 235, 238, 243, 286, 306, 318, 347, 360, 381, 383, 399, 419, 426, 439, 459, 477, 497, 499, 520, 551, 601, 614, 812, 839, 877, 880, 921, 922, 925, 932, 949, 951, 987, 1009], "permittivity_that_each_adds": [0.08, 0.01, 0.03, 0.13, 0.02, 1.22, 0.35, 0.25, 0.38, 0.57, 0.46, 0.0, 0.88, 0.08, 0.0, 0.67, 0.39, 0.09, 0.03, 0.05, 0.01, 0.02, 0.0, 0.02, 0.01, 0.17, 0.04, 0.0, 0.16, 0.33, 0.04, 0.07, 0.13, 0.1, 0.08, 0.02, 0.0, 0.12, 0.05, 0.0, 0.0, 0.15, 0.1, 0.0, 0.07, 0.11, 0.06, 0.01, 0.0], "other_optical_frequencies_cm-1": [64, 69, 75, 78, 85, 98, 99, 114, 115, 118, 120, 131, 136, 145, 148, 153, 154, 158, 171, 174, 181, 183, 187, 201, 202, 207, 222, 225, 226, 229, 230, 234, 235, 250, 258, 282, 296, 307, 307, 329, 348, 352, 361, 390, 399, 401, 402, 404, 422, 436, 437, 441, 471, 477, 489, 491, 492, 499, 521, 524, 556, 572, 597, 621, 815, 824, 872, 878, 922, 924, 924, 927, 939, 947, 972, 977, 977, 980, 986, 1013], "highest_polar_longitudinal_frequency_cm-1": 1037}, "ground_state": {"method": "r²SCAN", "program": "dft", "energy_above_hull_meV_per_atom": 0, "magnetic_order": "antiferromagnetic", "kind_of_order_is_decided_in_this_method": false}, "notes_on_the_results": {"notes": ["Perturbation theory here doesn't take r²SCAN with spin, so the crystal was relaxed again in PBEsol. These results are for that crystal, and the structure that is given is the one from which it began. The new cell is 1.1% smaller, and its gap on the k-mesh is 3.53 eV.", "Of the 7.59 that the ions add to the mean permittivity, 1.22 comes from the vibration at 173 cm⁻¹ (kinetic energy 51% O, 31% Gd and 18% Si), 0.88 from that at 211 cm⁻¹ (62% O, 25% Gd and 13% Si) and 0.67 from that at 235 cm⁻¹ (79% O and 13% Gd). The lowest vibration that adds 0.1 or more is at 130 cm⁻¹ (79% Gd and 17% O), and adds 0.13. The polar vibrations' mean frequency, weighted by what each adds and taken over inverse squares, is 213 cm⁻¹. That leaves out those under 108 cm⁻¹, which together add only 0.09.", "The lowest optical vibration's kinetic energy is 71% Gd, 18% O and 11% Si, and the highest one's 55% O and 45% Si.", "The structure's symmetry forbids piezoelectricity.", "The remaining notes are on the crystal's structure and ground state.", "The crystal's relaxation began in space group Pna2_1 with 44 atoms in the primitive cell, and ended within 0.03 Å of the higher symmetry of space group Pnma.", "The magnetic order is undecided, since the lowest states are too close to rank with confidence."]}, "run_times": {"this_property": ["PBEsol single point (44 atoms, 24 k-points, spin-polarised): 2.7 min on 4 vCPUs (Intel Xeon).", "PBEsol single point (44 atoms, 72 k-points, spin-polarised): 81 s on 16 vCPUs (AMD EPYC).", "PBEsol relaxation (44 atoms, 24 k-points, spin-polarised, 7 steps): 6.4 min on 16 vCPUs (AMD EPYC).", "PBEsol single point with band energies, 2 runs (44 atoms, 72 k-points, spin-polarised): 2.2 min (bands at 32 k-points) and 3.3 min (bands at 78 k-points) on 16 vCPUs (AMD EPYC).", "PBEsol DFPT Γ-point phonons, permittivity and Born charges with their ground state (44 atoms, 24 k-points, spin-polarised): 1.7 h on 16 vCPUs (AMD EPYC).", "Together these used 31 vCPU-hours."]}}